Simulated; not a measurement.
{"formula": "DyPSe3S", "space_group": "P-1", "property": "point defect", "of": {"defect": "Mg on Dy's site"}, "method": {"name": "r²SCAN+rVV10 supercell at one k-point, searched from several starting structures in PBEsol, corrected for its size, and set against HSE06's band edges", "program": "VASP 6.6.1, with our DFT code for the band edges and the permittivity, and pydefect 0.10.1 for the correction", "known_error": "Twenty-four acceptors' levels were 0.26 eV from measured ones on average, and mostly too deep, and localised holes were up to 0.8 eV too deep; formation energies were 0.5 eV off for Schottky and Frenkel pairs, nearly all in halides, and a like calculation of neutral oxygen vacancies was 0.8 eV off."}, "notes": ["Charges from +3 to −1 were calculated, in a supercell of 48 atoms whose images lie 11.0 Å apart. There, at one mean-value k-point, away from Γ, VASP relaxed 18 defect structures with PBEsol, and then, with r²SCAN+rVV10, the best at each charge that the defect held. A relaxation stops, often at its first step in the second functional, once it is predicted to gain under 4 meV more in the first or 8 meV in the second, and that gain is counted. One that runs out of steps may have up to 50 meV left. The size correction (after Kumagai and Oba) uses a static permittivity of 5.5 to 10.9 by axis.", "Only the nearest neighbours are listed, so longer bonds may be left out.", "The remaining notes are on the crystal's structure and ground state.", "Dy is calculated as trivalent, with its 4f electrons held in the core, so their moment and levels are left out. Its PAW file is pslibrary's, regenerated with an added f projector that was set by agreement with VASP.", "The gap in r²SCAN+rVV10 is typically 20 to 30% too narrow, by our tests."], "caution": "Some of these results are doubtful; see the notes after them.", "values": {"host_band_gap_eV": 2.12, "stable_charges": [0, -1], "further_charges_may_be_stable": true, "transition_levels": [{"charges": "0/-1", "above_valence_band_eV": 0.85, "below_conduction_band_eV": 1.27, "kind": "hole localised at the defect"}], "formation_energy_with_fermi_level_at_valence_band_top_eV": {"+3": 1.25, "0": 1.1, "-1": 1.96}, "formation_energy_with_fermi_level_in_mid_gap_eV": 0.89, "growth_for_these_energies": {"favours_the_defect": "most", "chemical_potentials_from_elements_at_0_K_eV": {"Mg": -3.46, "Dy": -5.74}, "in_equilibrium_with": ["the phases into which the crystal would decompose, in its place", "elemental Se", "solid DyPSe₄ from OQMD", "solid Mg₂P₂Se₆ from the Materials Project"]}, "unpaired_electrons_outside_4f_shells": {"0": 1, "-1": 0}, "capture_of_a_carrier": {"charge_before": 0, "captures": "electron", "zero_phonon_line_eV": 1.27, "relaxation_energy_eV": 0.54, "mean_phonon_energy_meV": 27, "huang_rhys_factor": null, "classical_barrier_to_nonradiative_capture_eV": 0.24, "emission_peak_if_radiative_eV": 0.73, "emission_width_at_300_K_eV": 0.41}}, "structure": {"cell": {"a": 6.641, "b": 6.8, "c": 7.163, "alpha": 84.93, "beta": 88.43, "gamma": 80.18}, "sites": [["Dy", "2i", 0.2116, 0.1968, 0.0656], ["P", "2i", 0.3076, 0.7705, 0.7989], ["Se", "2i", 0.0737, 0.0423, 0.7344], ["Se", "2i", 0.1222, 0.5321, 0.7683], ["Se", "2i", 0.4267, 0.2612, 0.3841], ["S", "2i", 0.3951, 0.7777, 0.073]], "relaxed_in": "r²SCAN+rVV10", "starting_structure": "a calculated one from the Open Quantum Materials Database"}, "ground_state": {"method": "r²SCAN+rVV10", "program": "our DFT code", "energy_above_hull_meV_per_atom": 12, "magnetic_order_without_4f_moments": "none"}, "notes_on_the_results": {"notes": ["Aligned by the mean electrostatic potential, HSE06's valence-band top lies 0.29 eV below r²SCAN+rVV10's, and its conduction-band bottom 0.27 eV above r²SCAN+rVV10's, whose gap is 1.57 eV with the supercell's settings. The 4f electrons of Dy are held in the core, so any band edge, level or trapping that they would bring is left out. Unless it is said below, a deep level stays put while those edges move, so its depth changes by that edge's shift.", "At the level (0/−1) the hole is localised on a pair of Se that were 3.56 Å apart. Its energy is taken from the orbital that it empties, in the distorted cell with that orbital filled, since r²SCAN would spread it out, and moves with the valence-band top from r²SCAN to HSE06. It isn't known whether the defect can turn positive, since no starting structure put a second hole into the first one's distortion.", "At a charge of −1, it has 5 Se at 2.62 to 3.06 Å, 2 S at 2.79 to 2.91 Å and 1 P at 3.30 Å, where Dy had 2 S at 2.80 to 2.90 Å, 5 Se at 2.83 to 2.97 Å and 1 P at 3.41 Å. At a charge of 0 the defect has the localised hole. It is shared by two Se, which close from 3.56 to 3.19 Å and hold 47% and 22% of its orbital.", "At a charge of +3 it or the atoms near it can rearrange, but the best such structure that was found misses being stable by 0.14 eV where it comes nearest: it has 2 S at 2.60 to 2.76 Å, 4 Se at 2.67 to 3.00 Å and 1 P at 3.50 Å, where Dy had 2 S at 2.80 to 2.90 Å, 5 Se at 2.83 to 2.97 Å and 1 P at 3.41 Å (of which 1 Se is now 4.07 Å away), and lies 0.6 Å off the site, and 6 Se atoms have moved 0.6 to 0.7 Å off their sites, and two Se have formed a bond of 2.43 Å.", "These energies put the crystal 12 meV per atom above its competing phases of other formulas, which is within the functional's error, so it is taken as level with them, which narrows the chemical potentials' range or fixes them.", "At a charge of 0 the defect can capture an electron from the conduction-band bottom, which frees 1.27 eV. The atoms then move, by 11.4 amu^½ Å in mass-weighted distance, and give 0.54 eV to phonons, so the emission peaks at 0.73 eV. Of that relaxation, 0.11 eV is the correction for the cell's size, mostly for the ions' polarisation beyond it. The motion and its forces are only those within the cell. By the forces that set off that motion, the phonons' mean energy is 27 meV, and so the Huang–Rhys factor is 20. That makes the band 0.29 eV wide at half its height in the cold, and 0.41 eV at 300 K. The two states' parabolas cross 0.24 eV up, which is the classical barrier to capture without light. Any error in HSE06's gap passes into these energies. Stiff modes rule the phonons' mean energy, and far softer ones the atoms' motion, so that Huang–Rhys factor can't be trusted. In our tests in GaN, this method's emission peaks were 0.15 to 0.9 eV too low.", "At a charge of +3 at least one starting structure didn't settle, or rearranged the whole cell, and is left out.", "These further numbers aren't settled. States at a charge of +2 and +1 aren't counted, since this method can't put a further, loosely held hole on the same footing as the trapped first one. If they are counted, then by r²SCAN+rVV10's own states, at +3, +2, +1, 0 and −1, without the trapped one, (+2/+1) lies 0.12 eV above the valence-band top, and (+1/0) lies 0.23 eV above the valence-band top.", "By this method a hole also traps itself in the perfect crystal, by 0.25 eV, so no more than the rest of its depth binds it to the defect.", "With the Fermi level less than 0.17 eV below the conduction-band bottom its energy is below zero, so it would form until it had pushed the Fermi level back."]}, "run_times": {"this_property": ["Our DFT code, r²SCAN single point (12 atoms, 36 k-points): 14 s on 4 vCPUs (Intel Xeon).", "Our DFT code, r²SCAN single point (12 atoms, 140 k-points): 19 s on 16 vCPUs (Intel Xeon).", "Our DFT code, r²SCAN single point with band energies, 2 runs (12 atoms, 36 k-points): 10 s (bands at 66 k-points) and 12 s (bands at 126 k-points) on 16 vCPUs (AMD EPYC).", "Our DFT code, r²SCAN single point with band energies, 2 runs (12 atoms): 24 s (36 k-points, bands at 15 k-points) and 33 s (60 k-points, bands at 4 k-points) on 4 vCPUs (Intel Xeon).", "Our DFT code, HSE06 single point with band energies (12 atoms, 36 k-points, bands at 5 k-points): 3.9 min on 16 vCPUs (AMD EPYC).", "Our DFT code, r²SCAN DFPT Γ-point phonons, permittivity and Born charges with their ground state (12 atoms, 48 k-points, 576-point k-mesh for the field's response in a reduced basis): 11 min on 16 vCPUs (AMD EPYC).", "pydefect, finite-size charge corrections, 28 runs: 2 to 6 s each on 4 vCPUs, summing to 1.7 min.", "Its runs, timed or not, include those on the perfect crystal, and any on an element, but not those behind its hull of competing phases."]}}